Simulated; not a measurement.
{"formula": "MgCdSe2", "space_group": "R3m", "property": "point defect", "of": {"defect": "Cd vacancy"}, "method": {"name": "r²SCAN+rVV10 supercell at one k-point, searched from several starting structures in PBEsol, corrected for its size, and set against HSE06's band edges", "program": "VASP 6.6.1, with our DFT code for the band edges and the permittivity, and pydefect 0.10.1 for the correction", "known_error": "This sort of defect wasn't checked systematically, but donors' levels deeper than 0.1 eV were 0.4 eV from measured ones on average, and anion vacancies' 0.6 eV, and localised holes were up to 0.8 eV too deep; formation energies were 0.5 eV off for Schottky and Frenkel pairs, nearly all in halides, and a like calculation of neutral oxygen vacancies was 0.8 eV off."}, "notes": ["Charges from +4 to −2 were calculated, in a supercell of 48 atoms whose images lie 11.3 Å apart. There, at one mean-value k-point, away from Γ, VASP relaxed 36 defect structures with PBEsol, and then, with r²SCAN+rVV10, the best at each charge that the defect held. A relaxation stops, often at its first step in the second functional, once it is predicted to gain under 4 meV more in the first or 8 meV in the second, and that gain is counted. One that runs out of steps may have up to 50 meV left. The size correction (after Kumagai and Oba) uses a static permittivity of 7.9 to 8.1 by axis.", "At a charge of 0 or above, the vacancy's holes can bond the anions around it in many ways. So further starting structures brought those anions together, or moved one towards the empty site. The most promising new structures, if any, were also relaxed in r²SCAN+rVV10, and count where it finds them clearly lower. A still lower one isn't ruled out.", "The remaining notes are on the crystal's structure and ground state.", "The gap in r²SCAN+rVV10 is typically 20 to 30% too narrow, by our tests."], "caution": "Some of these results are doubtful; see the notes after them.", "structure": {"cell": {"a": 4.256, "c": 20.802}, "sites": [["Mg", "3a", 0, 0, 0], ["Cd", "3a", 0, 0, 0.4979], ["Se", "3a", 0, 0, 0.3709], ["Se", "3a", 0, 0, 0.8768]], "relaxed_in": "r²SCAN+rVV10", "starting_structure": "a calculated one from the Alexandria database"}, "values": {"host_band_gap_eV": 2.31, "stable_charges": [2, -1, -2], "transition_levels": [{"charges": "+2/-1", "above_valence_band_eV": null, "below_conduction_band_eV": null}, {"charges": "-1/-2", "above_valence_band_eV": 1.5, "below_conduction_band_eV": 0.81, "kind": "hole localised at the defect"}], "formation_energy_with_fermi_level_at_valence_band_top_eV": {"+3": 1.89, "+2": 1.52, "0": 2.64, "-1": 2.83, "-2": 4.33}, "formation_energy_with_fermi_level_in_mid_gap_eV": 1.68, "growth_for_these_energies": {"favours_the_defect": "most", "chemical_potentials_from_elements_at_0_K_eV": {"Cd": -1.39}, "in_equilibrium_with": ["the phases into which the crystal would decompose, in its place", "solid CdSe from the Materials Project", "solid MgSe from the Materials Project", "solid MgSe₂ from the Materials Project"]}, "opposite_growth": {"chemical_potentials_from_elements_at_0_K_eV": {"Cd": 0.0}, "in_equilibrium_with": ["the phases into which the crystal would decompose, in its place", "elemental Cd"], "adds_to_formation_energy_eV": 1.39}, "unpaired_electrons": {"+2": 0, "-1": 1, "-2": 0}, "capture_of_a_carrier": {"charge_before": -1, "captures": "electron", "zero_phonon_line_eV": 0.81, "relaxation_energy_eV": 0.51, "mean_phonon_energy_meV": 28, "huang_rhys_factor": 18.0, "classical_barrier_to_nonradiative_capture_eV": 0.04, "emission_peak_if_radiative_eV": null, "emission_width_at_300_K_eV": null}}, "ground_state": {"method": "r²SCAN+rVV10", "program": "our DFT code", "energy_above_hull_meV_per_atom": 15, "magnetic_order": "none"}, "notes_on_the_results": {"notes": ["Aligned by the mean electrostatic potential, HSE06's valence-band top lies 0.30 eV below r²SCAN+rVV10's, and its conduction-band bottom 0.18 eV above r²SCAN+rVV10's, whose gap is 1.83 eV with the supercell's settings. Unless it is said below, a deep level stays put while those edges move, so its depth changes by that edge's shift.", "The level (+2/−1) isn't settled, since if the localised hole comes out too deep, it comes out too near the valence band. The crossing (+2/−2) doesn't depend on that, and lies 0.70 eV above the valence-band top. At the level (−1/−2) the hole is localised on a single Se (one with 3 Mg neighbours). Its energy is taken from the orbital that it empties, in the distorted cell with that orbital filled, since r²SCAN would spread it out, and moves with the valence-band top from r²SCAN to HSE06.", "At a charge of −2, its 4 nearest Se (at first 2.64 Å away) move about 0.25 Å inwards. At a charge of +2, one Se atom nearby moves 3.3 Å, into the empty site, and then has 3 Se at 2.54 to 2.66 Å. At a charge of −1 the defect has the localised hole. 74% of its orbital is on one Se. The Se's 3 bonds to Mg, of 2.51 Å, lengthen by 0.12 Å. The Se moves 0.33 Å relative to those neighbours.", "At a charge of 0 it or the atoms near it can rearrange, but the best such structure that was found misses being stable by 0.24 eV where it comes nearest: one Se atom nearby moves 1.0 Å towards the site, and then has 1 Se at 2.43 Å, 1 Mg at 2.63 Å and 1 Cd at 2.71 Å, while one other Se atom moves 0.8 Å towards the site.", "These energies put the crystal 15 meV per atom above its competing phases of other formulas, which is within the functional's error, so it is taken as level with them, which narrows the chemical potentials' range or fixes them.", "At a charge of −1 the defect can capture an electron from the conduction-band bottom, which frees 0.81 eV. The atoms then move, by 4.2 amu^½ Å in mass-weighted distance, and give 0.51 eV to phonons, so the emission peaks at 0.30 eV. Of that relaxation, 0.14 eV is the correction for the cell's size, mostly for the ions' polarisation beyond it. The motion and its forces are only those within the cell. By the forces that set off that motion, the phonons' mean energy is 28 meV, and so the Huang–Rhys factor is 18. That makes the band 0.28 eV wide at half its height in the cold, and 0.40 eV at 300 K. The two states' parabolas cross 0.04 eV up, which is the classical barrier to capture without light. Any error in HSE06's gap passes into these energies. Stiff modes rule the phonons' mean energy, so the Huang–Rhys factor is a lower bound. By these energies so much of what the capture frees goes to phonons that it would hardly give light, so its peak and width are only for information. In our tests in GaN, this method's emission peaks were 0.15 to 0.9 eV too low.", "These numbers aren't settled, and are only for information. Counted from the valence-band top, the runs put the level (+2/−1) at 0.44 eV.", "With the Fermi level less than 0.15 eV below the conduction-band bottom its energy is below zero, so it would form until it had pushed the Fermi level back.", "At a charge of +2 it has in effect become Se on Cd's site beside a vacancy of Se. No barrier to that change was calculated, so a plain vacancy may persist, with other levels. Only the nearest neighbours are listed, so longer bonds may be left out.", "Another form of this crystal is 1 meV per atom lower, so this one may be unstable to a distortion that this supercell can't hold."]}, "run_times": {"this_property": ["Our DFT code, r²SCAN single point, 2 runs (4 atoms): 6 s (108 k-points) and 9 s (392 k-points) on 4 vCPUs (AMD EPYC).", "Our DFT code, r²SCAN single point with band energies, 3 runs (4 atoms): from 6 s (108 k-points, bands at 3 k-points) to 9 s (108 k-points, bands at 68 k-points) on 4 vCPUs, summing to 21 s.", "Our DFT code, HSE06 single point (4 atoms, 108 k-points): 11 s on 16 vCPUs (Intel Xeon).", "Our DFT code, r²SCAN DFPT Γ-point phonons, permittivity and Born charges with their ground state (4 atoms, 196 k-points, further k-points of its own for the field's response): 69 s on 4 vCPUs (Intel Xeon).", "pydefect, finite-size charge corrections, 44 runs: 1 to 4 s each on 4 vCPUs, summing to 98 s.", "Its runs, timed or not, include those on the perfect crystal, and any on an element, but not those behind its hull of competing phases."]}}